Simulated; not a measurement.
{"formula": "Ag2AsTeS4", "space_group": "P1", "property": "relaxed structure and formation energy", "method": {"name": "r²SCAN+rVV10", "program": "dft", "known_error": "On compounds with a large volume per atom in our tests, it missed measured formation enthalpies by 0.06 eV per atom and volumes by 1.7% on average. Its competing phases and elements may have used one too. Put on one zero, their energies agreed within 0.13 meV per atom in nine of ten, but about one magnetic run in fifty ended in another state."}, "notes": ["The values with spin–orbit coupling rest on a further run, with no atom moved. All the others leave it out.", "The hull is built from a list of measured and predicted phases of these elements, in the same method. Most of those were relaxed by a learned potential and then loosely by DFT, which in a few left the potential's cell as it was.", "In our tests the cohesive energies of 22 transition metals missed by 0.4 eV per atom on average, and a compound carries its elements' errors in proportion.", "The states at the Fermi level are averaged over about 0.1 eV.", "A label such as Ag1 counts that element's sites, in the structure's order.", "The formation energy is relative to fcc Ag, grey As, trigonal Te and orthorhombic S₈.", "Our list of phases has no other structure of this formula, so none was compared."], "values": {"formation_energy_eV_per_atom": -0.043, "energy_above_hull_meV_per_atom": 81, "cohesive_energy_eV_per_atom": 3.07, "band_gap_eV": 0.0, "states_at_fermi_level_per_eV_per_atom": 0.24, "unenhanced_sommerfeld_coefficient_mJ_per_K2_per_mol_of_atoms": 0.56, "density_g_per_cm3": 4.58, "volume_Å3_per_atom": 24.79, "magnetic_order": "none", "formation_energy_with_spin_orbit_eV_per_atom": -0.04, "band_gap_with_spin_orbit_eV": 0.0, "states_at_fermi_level_with_spin_orbit_per_eV_per_atom": 0.24, "dimensions_of_bonding": 3, "is_polar": true, "nearest_neighbours_Å": {"As–S": 2.23, "Te–S": 2.33, "Ag–S": 2.48}, "neighbours": {"Ag1": "4 S at 2.49 to 2.80 Å and 1 Te at 2.86 Å [distorted AgS₄Te square pyramid]", "Ag2": "4 S at 2.48 to 2.57 Å [AgS₄ tetrahedron, angles 101 to 126°]", "As": "3 S (2 at 2.23 and 1 at 2.36 Å) [AsS₃ trigonal pyramid]", "Te": "2 S at 2.33 and 2.43 Å (103° apart) and 1 Ag at 2.86 Å", "S1 and S4": "1 As at 2.23 Å and 2 Ag at 2.48 to 2.50 Å", "S2": "1 Te at 2.33 Å and 2 Ag at 2.57 and 2.60 Å", "S3": "1 As at 2.36 Å, 1 Te at 2.43 Å and 2 Ag at 2.54 and 2.80 Å"}, "shortest_distances_of_other_pairs_Å": {"Ag–Ag": 3.84}, "lowest_mixture_of_other_formulas": [{"formula": "AgAsS2", "space_group": "R-3", "share_of_atoms": 0.5, "formation_energy_eV_per_atom": -0.178, "structure_is_from": "the Materials Project"}, {"formula": "AgS2", "space_group": "Pa-3", "share_of_atoms": 0.375, "formation_energy_eV_per_atom": -0.093, "structure_is_by_analogy": true}, {"formula": "Te", "share_of_atoms": 0.125}], "energy_above_that_mixture_meV_per_atom": 81}, "structure": {"cell": {"a": 5.351, "b": 6.557, "c": 6.863, "alpha": 64.76, "beta": 77.67, "gamma": 65.69}, "sites": [["Ag", "1a", 0, 0, 0], ["Ag", "1a", 0.4201, 0.5506, 0.6608], ["As", "1a", 0.682, 0.0739, 0.4799], ["Te", "1a", 0.8096, 0.6187, 0.0905], ["S", "1a", 0.048, 0.7938, 0.3995], ["S", "1a", 0.1705, 0.3235, 0.99], ["S", "1a", 0.5056, 0.8239, 0.7925], ["S", "1a", 0.8602, 0.2327, 0.6188]], "relaxed_in": "r²SCAN+rVV10", "before_relaxation": {"source": "a calculated one from the Alexandria database", "space_group": "P1", "cell": {"a": 5.557, "b": 6.713, "c": 6.869, "alpha": 65.39, "beta": 78.94, "gamma": 66.16}, "sites": [["Ag", "1a", 0, 0, 0], ["Ag", "1a", 0.4068, 0.5461, 0.6661], ["As", "1a", 0.6758, 0.0679, 0.4818], ["Te", "1a", 0.8121, 0.6207, 0.0867], ["S", "1a", 0.0369, 0.7988, 0.4021], ["S", "1a", 0.1535, 0.3306, 0.9864], ["S", "1a", 0.5031, 0.8209, 0.7927], ["S", "1a", 0.8336, 0.2341, 0.6266]]}}, "notes_on_the_results": {"notes": ["DFT reaches this structure both by itself and after a learned potential has taken the relaxation's first steps. No distortion of lower symmetry was looked for, except any that an order of spins or orbitals brings, so the crystal may be unstable against one.", "Through its 4 S, each Ag shares corners with 4 Ag (Ag–S–Ag 101 to 139°) and 3 As. Through its 3 S, As shares corners with 6 Ag. That count leaves out Te.", "No lower state came from starting with parallel spins."]}, "run_times": {"relaxation_and_ground_state": ["The learned potential PET-MAD, first guess at the structure, which DFT may not use (8 atoms): 13 s on 4 vCPUs (AMD EPYC).", "r²SCAN+rVV10 single point, 2 runs (8 atoms, 48 k-points, spin-polarised): 24 to 26 s each on 4 vCPUs (AMD EPYC).", "r²SCAN+rVV10 single point, 4 runs (8 atoms): from 12 s (180 k-points, light settings) to 26 s (486 k-points) on 16 vCPUs (AMD EPYC), summing to 66 s.", "r²SCAN+rVV10 relaxation, 2 runs (8 atoms): 15 s (80 k-points, 7 steps) and 42 s (210 k-points, 9 steps) on 16 vCPUs (AMD EPYC).", "r²SCAN+rVV10 single point with band energies (8 atoms, 240 k-points, bands at 574 k-points): 33 s on 16 vCPUs (AMD EPYC).", "r²SCAN+rVV10 single point with density of states (8 atoms, 112 k-points, 896-point k-mesh for the density of states): 17 s on 16 vCPUs (AMD EPYC).", "r²SCAN+rVV10+SOC single point with density of states (8 atoms, 112 k-points, 896-point k-mesh for the density of states): 68 s on 16 vCPUs (AMD EPYC).", "Together these used 68 vCPU-minutes."]}}